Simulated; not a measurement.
{"series": "XPS lines: interstitial H in a stack of amorphous HfO₂ on amorphous In₃GaZn₂O₈, by its depth at interface 2, amorphous In₃GaZn₂O₈ over amorphous HfO₂", "what_changes": "its depth. The atom with the hole differs too, as each member says", "about": "These values are gathered from the members' own records, and the series may have further members that aren't given here. A pair of members is compared in the methods that have both. The methods disagree on it if two put it in opposite orders, each by more than any stated margin, and it's otherwise too close to tell if one is within that margin. Signs are counted likewise. A percentage is null where the mean size is within the margin. Agreement between methods doesn't show that they're right.", "quantities": [{"quantity": "the change that the defect makes in an atom's Hf 4f binding energy, in eV, with the defect in charge +1", "methods_and_checks": ["XPS binding energies by ΔSCF in VASP 6.6.1, with plane waves to 420 eV and PAW potentials, in the screened hybrid HSE06, the meta-GGA r²SCAN and the GGA PBEsol, each self-consistent. A binding energy is the total energy with one core electron taken from one atom, less the ground state's, with the atoms held. The valence electrons relax about the hole. The hole is spherical and has no spin, and the other core electrons are frozen, so there are no multiplets, spin–orbit splittings, satellites or widths. The structures were relaxed beforehand in our DFT code's HSE06. The runs have the one k-point (¼, ¼, ¼). The electron leaves the cell, and the hole's periodic images are removed by this study's own solution of Komsa and Pasquarello's model, with the layers' calculated optical permittivities. That leaves a lone hole at its nearest interface, with the thick layer on each side going on for ever, and with any layer of under 8.5 Å between them as it is. No layer has free carriers. The defect has the lowest form that a search found near its site, from starts that were built by rule or proposed by learned potentials. It's named as it was built, and its bonds show what it became. Only a few of the added and near atoms have a hole. Most near ones were picked for a bond to an added atom or for the largest change of their potential in our DFT code, so they aren't typical. Each charge has the spin that a search for lower electronic states found in our DFT code, and keeps it with the hole. Of the charges that stayed at the defect, those given are up to three that HSE06 has lowest as the Fermi level crosses the upper half of the gap of amorphous In₃GaZn₂O₈, with the one at its top, and the neutral one of a bare O vacancy. None under −4 was tried, and those over +4 only for some impurities and added protons. The defect's own images are removed by that model too, with static permittivities, and its cell is lined up with the clean stack at the far atoms. Each binding energy is calculated as a difference from the same line in a gas. A shift uses no measured value. The valence edge of amorphous In₃GaZn₂O₈ is its bulk's, at the layer's middle in the clean stack, in each functional's own bands, and a crystal's includes spin–orbit coupling. Its distance from this cell's last filled level is our DFT code's, with r²SCAN's for PBEsol. A measurement from the Fermi level is higher by that level's height over the edge. Against measurements, this study's HSE06 values (r²SCAN's at metals) were off on average by 0.32 eV (28.4%) in 55 shifts of atoms at interfaces or defects (with the right sign in 50 of the 51 of 0.3 eV or more), 0.33 eV (12.1%) in 16 shifts between layers (with the right sign in 16 of the 16 of 0.3 eV or more) and 0.42 eV (42% of a typical shift of 1 eV) in 38 lines counted from another element's or from a metal's Fermi level. Our marks are 25% with nine right signs in ten for each of the first two groups, and 0.5 eV for the third. By those, the first misses. Without GeO₂'s values, whose miss led us to change Ge's PAW file, the first group was 0.29 eV (26.6%) off, and the first misses. 49 more measured values have no calculated one. A measured peak's assignment to a bonding is itself often inferred, and some were measured on another shell, as Ga's and Ge's 3d. As a test of the frozen core, HSE06's shifts between gas molecules were set against all-electron ΔSCF in PySCF: Hf 4f was, on average over 3 shifts, 0.29 eV (21%) too large. Each value is one atom's, in one small model, and atoms of one bonding differ by a few tenths of an eV in a glass. The core is frozen but for the hole."], "members": [{"member": "interstitial H, 5.6 Å into the amorphous HfO₂ from interface 2: Hf158, bonded to the added H, with bonds to six O and one H", "HSE06": 0.5, "r²SCAN": 0.47, "PBEsol": 0.43}, {"member": "interstitial H, 0.7 Å into the amorphous HfO₂ from interface 2: Hf157, 2.6 Å from the defect's centre, with bonds to six O", "HSE06": 0.38, "r²SCAN": 0.36, "PBEsol": 0.33}], "agreement": {"margin": 0.1, "all methods": {"on_each_member's_sign": {"agree": 2, "disagree": 0}, "on_each_pair's_order": {"agree": 0, "disagree": 0, "too_close_to_tell": 1}}, "r²SCAN against HSE06": {"on_each_member's_sign": {"agree": 2, "disagree": 0}, "on_each_pair's_order": {"agree": 1, "disagree": 0}, "mean_difference": -0.025, "mean_absolute_difference_as_percent_of_the_mean_size": 5.7, "mean_absolute_difference_in_changes_between_members_as_percent_of_their_mean_size": 8.3}, "PBEsol against HSE06": {"on_each_member's_sign": {"agree": 2, "disagree": 0}, "on_each_pair's_order": {"agree": 0, "disagree": 0, "too_close_to_tell": 1}, "mean_difference": -0.06, "mean_absolute_difference_as_percent_of_the_mean_size": 13.6, "mean_absolute_difference_in_changes_between_members_as_percent_of_their_mean_size": 16.7}}}, {"quantity": "the change that the defect makes in an atom's O 1s binding energy, in eV, with the defect in charge +1", "methods_and_checks": ["XPS binding energies by ΔSCF in VASP 6.6.1, with plane waves to 420 eV and PAW potentials, in the screened hybrid HSE06, the meta-GGA r²SCAN and the GGA PBEsol, each self-consistent. A binding energy is the total energy with one core electron taken from one atom, less the ground state's, with the atoms held. The valence electrons relax about the hole. The hole is spherical and has no spin, and the other core electrons are frozen, so there are no multiplets, spin–orbit splittings, satellites or widths. The structures were relaxed beforehand in our DFT code's HSE06. The runs have the one k-point (¼, ¼, ¼). The electron leaves the cell, and the hole's periodic images are removed by this study's own solution of Komsa and Pasquarello's model, with the layers' calculated optical permittivities. That leaves a lone hole at its nearest interface, with the thick layer on each side going on for ever, and with any layer of under 8.5 Å between them as it is. No layer has free carriers. The defect has the lowest form that a search found near its site, from starts that were built by rule or proposed by learned potentials. It's named as it was built, and its bonds show what it became. Only a few of the added and near atoms have a hole. Most near ones were picked for a bond to an added atom or for the largest change of their potential in our DFT code, so they aren't typical. Each charge has the spin that a search for lower electronic states found in our DFT code, and keeps it with the hole. Of the charges that stayed at the defect, those given are up to three that HSE06 has lowest as the Fermi level crosses the upper half of the gap of amorphous In₃GaZn₂O₈, with the one at its top, and the neutral one of a bare O vacancy. None under −4 was tried, and those over +4 only for some impurities and added protons. The defect's own images are removed by that model too, with static permittivities, and its cell is lined up with the clean stack at the far atoms. Each binding energy is calculated as a difference from the same line in a gas, and put on an absolute scale by the measured O 1s at 539.9 eV in H₂O (as given in Huang, J. Chem. Theory Comput., 20, 7990, 2024). A shift uses no measured value. The valence edge of amorphous In₃GaZn₂O₈ is its bulk's, at the layer's middle in the clean stack, in each functional's own bands, and a crystal's includes spin–orbit coupling. Its distance from this cell's last filled level is our DFT code's, with r²SCAN's for PBEsol. A measurement from the Fermi level is higher by that level's height over the edge. Against measurements, this study's HSE06 values (r²SCAN's at metals) were off on average by 0.32 eV (28.4%) in 55 shifts of atoms at interfaces or defects (with the right sign in 50 of the 51 of 0.3 eV or more), 0.33 eV (12.1%) in 16 shifts between layers (with the right sign in 16 of the 16 of 0.3 eV or more) and 0.42 eV (42% of a typical shift of 1 eV) in 38 lines counted from another element's or from a metal's Fermi level. Our marks are 25% with nine right signs in ten for each of the first two groups, and 0.5 eV for the third. By those, the first misses. Without GeO₂'s values, whose miss led us to change Ge's PAW file, the first group was 0.29 eV (26.6%) off, and the first misses. 49 more measured values have no calculated one. A measured peak's assignment to a bonding is itself often inferred, and some were measured on another shell, as Ga's and Ge's 3d. Of the shifts in the first two groups, O's 12 were 0.50 eV (32.1%) off. As a test of the frozen core, HSE06's shifts between gas molecules were set against all-electron ΔSCF in PySCF: O 1s was, on average over 15 shifts, 0.02 eV (1%) off. Each value is one atom's, in one small model, and atoms of one bonding differ by a few tenths of an eV in a glass. The core is frozen but for the hole."], "members": [{"member": "interstitial H, 5.6 Å into the amorphous HfO₂ from interface 2: O223, bonded to the added H, with bonds to two Hf and one H", "HSE06": 2.17, "r²SCAN": 2.13, "PBEsol": 1.94}, {"member": "interstitial H, 5.6 Å into the amorphous HfO₂ from interface 2: O241, 3.4 Å from the defect's centre, with bonds to four Hf", "HSE06": 0.39, "r²SCAN": 0.37, "PBEsol": 0.34}, {"member": "interstitial H, 0.7 Å into the amorphous HfO₂ from interface 2: O86, bonded to the added H, with bonds to three Hf and one H", "HSE06": 2.4, "r²SCAN": 2.36, "PBEsol": 2.15}], "agreement": {"margin": 0.1, "all methods": {"on_each_member's_sign": {"agree": 3, "disagree": 0}, "on_each_pair's_order": {"agree": 3, "disagree": 0}}, "r²SCAN against HSE06": {"on_each_member's_sign": {"agree": 3, "disagree": 0}, "on_each_pair's_order": {"agree": 3, "disagree": 0}, "mean_difference": -0.0333, "mean_absolute_difference_as_percent_of_the_mean_size": 2.0, "mean_absolute_difference_in_changes_between_members_as_percent_of_their_mean_size": 1.0}, "PBEsol against HSE06": {"on_each_member's_sign": {"agree": 3, "disagree": 0}, "on_each_pair's_order": {"agree": 3, "disagree": 0}, "mean_difference": -0.177, "mean_absolute_difference_as_percent_of_the_mean_size": 10.7, "mean_absolute_difference_in_changes_between_members_as_percent_of_their_mean_size": 10.0}}}]}